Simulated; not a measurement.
{"formula": "Mg2Ru5AlB2", "space_group": "P4/mbm", "property": "relaxed structure and formation energy", "method": {"name": "r²SCAN", "program": "dft", "known_error": "On alloys and other crystals with few anions or none in our tests, it missed measured formation enthalpies by 0.05 eV per atom and volumes by 1.5% on average. Its competing phases and elements may have used any of our builds. Put on one zero, their energies agreed within 0.13 meV per atom in nine of ten, but about one magnetic run in fifty ended in another state."}, "notes": ["A learned potential took the relaxation's first steps, and DFT finished it. No distortion of lower symmetry was looked for, except any that an order of spins or orbitals brings, so the crystal may be unstable against one.", "The hull is built from a list of measured and predicted phases of these elements, in the same method. Most of those were relaxed by a learned potential and then loosely by DFT, which in a few left the potential's cell as it was.", "In our tests the cohesive energies of 22 transition metals missed by 0.4 eV per atom on average, and a compound carries its elements' errors in proportion.", "The states at the Fermi level are averaged over about 0.1 eV.", "A label such as Ru1 counts that element's sites, in the structure's order.", "Our list of phases has no other structure of this formula, so none was compared.", "The calculation leaves out spin–orbit coupling, which is strong on Ru, and can change or remove the moments, and with them the order and any gap."], "caution": "Some of these results are doubtful; see the notes after them.", "structure": {"cell": {"a": 9.352, "c": 2.923}, "sites": [["Mg", "4g", 0.1762, 0.6762, 0], ["Ru", "2c", 0, 0.5, 0.5], ["Ru", "8j", 0.0685, 0.214, 0.5], ["Al", "2a", 0, 0, 0], ["B", "4g", 0.3742, 0.8742, 0]], "relaxed_in": "r²SCAN", "before_relaxation": {"source": "a calculated one from the Alexandria database", "space_group": "P4/mbm", "cell": {"a": 9.42, "c": 2.934}, "sites": [["Mg", "4g", 0.1773, 0.6773, 0], ["Ru", "2c", 0, 0.5, 0.5], ["Ru", "8j", 0.0678, 0.2148, 0.5], ["Al", "2a", 0, 0, 0], ["B", "4g", 0.3745, 0.8745, 0]]}}, "values": {"formation_energy_eV_per_atom": -0.289, "energy_above_hull_meV_per_atom": 89, "cohesive_energy_eV_per_atom": 5.38, "band_gap_eV": 0.0, "states_at_fermi_level_per_eV_per_atom": 0.71, "unenhanced_sommerfeld_coefficient_mJ_per_K2_per_mol_of_atoms": 1.66, "density_g_per_cm3": 7.83, "volume_Å3_per_atom": 12.78, "magnetic_order": "ferromagnetic", "kind_of_order_is_decided_in_this_method": true, "net_moment_μB_per_formula_unit": 2.96, "dimensions_of_bonding": 3, "is_polar": false, "nearest_neighbours_Å": {"Ru–B": 2.16, "Ru–Al": 2.56, "Mg–B": 2.62}, "neighbours": {"Mg": "3 B (1 at 2.62 and 2 at 2.86 Å), 10 Ru (2 at 2.75, 4 at 2.82 and 4 at 2.90 Å) and 2 Mg at 2.92 Å", "Ru1": "4 B at 2.21 Å, 4 Mg at 2.75 Å and 6 Ru (4 at 2.75 and 2 at 2.92 Å)", "Ru2": "2 B at 2.16 Å (85° apart), 2 Al at 2.56 Å, 6 Ru at 2.75 to 2.97 Å and 4 Mg (2 at 2.82 and 2 at 2.90 Å)", "Al": "8 Ru at 2.56 Å and 2 Al at 2.92 Å", "B": "6 Ru (4 at 2.16 and 2 at 2.21 Å) and 3 Mg (1 at 2.62 and 2 at 2.86 Å)"}, "shortest_distances_of_other_pairs_Å": {"Mg–Al": 3.45}, "lowest_mixture_of_other_formulas": [{"formula": "Mg2Ru5B4", "space_group": "Pbam", "share_of_atoms": 0.55, "formation_energy_eV_per_atom": -0.385, "structure_is_from": "the Materials Project"}, {"formula": "RuAl", "space_group": "Pm-3m", "share_of_atoms": 0.2, "formation_energy_eV_per_atom": -0.712, "structure_is_from": "the Materials Project"}, {"formula": "Mg3Ru2", "space_group": "P4_132", "share_of_atoms": 0.167, "formation_energy_eV_per_atom": -0.138, "structure_is_from": "the Materials Project"}, {"formula": "Ru", "share_of_atoms": 0.083}], "energy_above_that_mixture_meV_per_atom": 89}, "notes_on_the_results": {"notes": ["The formation energy is relative to hcp Mg, hcp Ru, fcc Al and α-rhombohedral B.", "DFT often gives a metal weak moments that the real one lacks, so this one's may not be real."]}, "run_times": {"relaxation_and_ground_state": ["The learned potential PET-MAD, first guess at the structure, which DFT may not use (20 atoms): 10 s on 4 vCPUs (AMD EPYC).", "r²SCAN single point, 5 runs (20 atoms): from 30 s (126 k-points, light settings) to 79 s (144 k-points, spin-polarised, light settings) on 4 vCPUs (Intel Xeon), summing to 4.5 min.", "r²SCAN single point, 11 runs (spin-polarised): from 22 s (40 atoms, 72 k-points, light settings) to 83 s (40 atoms, 180 k-points) on 16 vCPUs (Intel Xeon), summing to 6.6 min.", "r²SCAN relaxation, 3 runs (spin-polarised, 6 steps): from 29 s (20 atoms, 144 k-points) to 99 s (40 atoms, 72 k-points) on 16 vCPUs (Intel Xeon), summing to 3.0 min.", "r²SCAN single point with band energies (20 atoms, 360 k-points, bands at 114 k-points, spin-polarised): 57 s on 16 vCPUs (Intel Xeon).", "Together these used 3.1 vCPU-hours."]}}